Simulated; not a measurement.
{"formula": "Ru2O3F3", "space_group": "R-3", "property": "band gap", "method": {"name": "HSE06, without phonons or spin–orbit coupling", "program": "dft", "known_error": "In our one test on a magnet of a 4d or 5d metal HSE06's gap was about 2 eV wider than the measured one, and in 44 magnetic insulators of 3d metals it missed by 0.7 eV on average."}, "notes": ["Coordinates of k are in the reciprocal axes of the conventional cell.", "The remaining notes are on the crystal's structure and ground state.", "r²SCAN can choose the wrong magnetic order, or give one to a crystal that really has none."], "caution": "The crystal's structure or ground state is in some doubt; see the notes after the results.", "values": {"band_gap_eV": 1.11, "gap_type": "indirect", "valence_top_at": "zone-boundary point k = (0, 1, 0.5)", "conduction_bottom_at": "zone-boundary point k = (0.5, 0, 0.5)", "least_direct_gap_eV": 1.33, "least_direct_gap_at": "zone-boundary point k = (0.5, 0, 0.5)"}, "structure": {"cell": {"a": 10.445, "c": 12.703}, "sites": [["Ru", "6c", 0, 0, 0.2338], ["Ru", "18f", 0.0004, 0.4964, 0.2371], ["O", "18f", 0.025, 0.8609, 0.165], ["O", "18f", 0.0351, 0.7717, 0.4637], ["F", "18f", 0.0257, 0.8622, 0.6632], ["F", "18f", 0.0387, 0.7765, 0.9627]], "relaxed_in": "r²SCAN", "starting_structure": "a calculated one from the Alexandria database"}, "ground_state": {"method": "r²SCAN", "program": "dft", "energy_above_hull_meV_per_atom": 23, "band_gap_eV": 0.13, "magnetic_order": "antiferromagnetic"}, "notes_on_the_results": {"notes": ["The remaining notes are on the crystal's structure and ground state.", "In its magnetic order, a distortion strains the crystal by up to 0.4% and shifts atoms by up to 0.09 Å, which is averaged out in the structure that is given.", "The ground state leaves out spin–orbit coupling, which is strong on Ru, and can change or remove the moments, and with them the order and any gap."]}, "run_times": {"this_property": ["HSE06 single point with band energies (32 atoms, 16 k-points, bands at 1 k-point, spin-polarised): 3.2 min on 16 vCPUs (AMD EPYC)."]}}